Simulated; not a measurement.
{"formula": "Ca3PaN4", "space_group": "P2/c", "property": "magnetic ground state among collinear orders", "method": {"name": "r²SCAN", "program": "dft", "known_error": "On metals with no moment on V to Ni or in an f shell in our tests, it told rightly whether a magnet has a net moment or is an antiferromagnet in 4 of 7, gave moments to 7 of 18 that have no magnetic order, and made weak magnets' moments several times too large. Its competing phases and elements may have used any of our builds. Put on one zero, their energies agreed within 0.13 meV per atom in nine of ten, but about one magnetic run in fifty ended in another state."}, "notes": ["The moments are spins alone, and a site's is that within a sphere whose radius is about 0.4 of its atom's shortest bond.", "A label such as N1 counts that element's sites, in the structure's order.", "The values with spin–orbit coupling rest on a further run, with no atom moved and the spins started along c. All the others leave it out.", "Few compounds of Pa have been made, so a missing competing phase is likelier than usual."], "caution": "Some of these results are doubtful; see the notes after them.", "structure": {"cell": {"a": 6.119, "b": 6.944, "c": 6.129, "beta": 111.01}, "sites": [["Ca", "2e", 0, 0.121, 0.25], ["Ca", "2e", 0, 0.6263, 0.25], ["Ca", "2f", 0.5, 0.8752, 0.25], ["Pa", "2f", 0.5, 0.3688, 0.25], ["N", "4g", 0.2614, 0.1465, 0.0284], ["N", "4g", 0.2849, 0.3961, 0.5029]], "relaxed_in": "r²SCAN", "starting_structure": "a calculated one from the Alexandria database"}, "values": {"magnetic_order": "ferromagnetic", "kind_of_order_is_decided_in_this_method": true, "net_moment_μB_per_formula_unit": 1.0, "magnetisation_T": 0.096, "site_moments_μB": {"Pa": 0.1, "N1": 0.21, "N2": 0.16}, "spin_polarisation_at_fermi_level_percent": -100, "whole_band_gap_of_the_insulating_spin_eV": 2.63, "with_spin_orbit": {"sizes_of_spin_moments_μB": {"N": 0.16}, "net_spin_moment_μB_per_formula_unit": 0.88}, "without_it_on_the_same_k_points": {"sizes_of_spin_moments_μB": {"N": 0.19}, "net_spin_moment_μB_per_formula_unit": 1.0}, "list_of_orders": [{"order": "parallel spins", "energy_meV_per_magnetic_atom": 0}, {"order": "spins opposed in none of the N2–N2 pairs at 3.01 Å, all of the N1–N2 pairs at 3.19 Å, 1/3 of the N1–N1 pairs at 3.68 Å and none at 3.70 Å (0.2 μB on only half of the N)", "energy_meV_per_magnetic_atom": 4.5}, {"order": "spins opposed in none of the N2–N2 pairs at 3.01 Å, none of the N1–N2 pairs at 3.19 Å, all of the N1–N1 pairs at 3.68 Å and none at 3.70 Å", "energy_meV_per_magnetic_atom": 5.1}, {"order": "spins opposed in all of the N2–N2 pairs at 3.01 Å, none of the N1–N2 pairs at 3.19 Å, all of the N1–N1 pairs at 3.68 Å and all at 3.70 Å (0.2 μB on only half of the N)", "energy_meV_per_magnetic_atom": 8.0}]}, "ground_state": {"method": "r²SCAN", "program": "dft", "energy_above_hull_meV_per_atom": 74}, "notes_on_the_results": {"notes": ["By their coarse meshes of k-points, the list's energies can be several meV off.", "The polarisation is averaged over about 0.1 eV, and is negative since it favours the minority spin.", "DFT often gives a metal weak moments that the real one lacks, so this one's may not be real.", "This is the lowest state found from 34 collinear starts. The list's distances and energies, per N, are from rougher runs with fewer k-points, on the structure relaxed from parallel spins. With the full k-points, and relaxed only where that promised a gain, the best other state lies 4.5 meV per N higher. The list leaves out further states, from +5.1 up.", "It is a half-metal, with its gap in the majority spin. DFT can miss strong correlation in the 5f bands of protactinium, so the real states at the Fermi level may be quite different.", "Spin–orbit coupling takes the ground state's density of states at the Fermi level from 0.48 to 0.38 per eV per atom."]}}